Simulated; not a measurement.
{"formula": "Eu2BiFeO7", "space_group": "Imma", "property": "band gap", "method": {"name": "HSE06, without phonons or spin–orbit coupling", "program": "dft", "known_error": "In our tests on 44 magnetic insulators of 3d metals, HSE06 missed the measured gap, mostly an edge of absorption, by 0.7 eV on average, and was usually too wide."}, "notes": ["The least direct gap is taken within one spin.", "Spin–orbit coupling, which is left out, may narrow or close this gap.", "In our tests on 266 insulators with bismuth, it took 0.45 eV off the gap in the median, and up to 1.7.", "HSE06 can hold up moments and open a false gap in a compound that is really a metal, as many with one d electron or a mixed valence are.", "HSE06 with spin–orbit coupling isn't set up here for magnets.", "The remaining notes are on the crystal's structure and ground state.", "r²SCAN can make the volume of a compound of divalent Eu 5% too small. It also binds trivalent Eu too weakly, by about 0.6 eV for each Eu atom beyond its usual error, in our test against measurement.", "r²SCAN+U can choose the wrong magnetic order, or give one to a crystal that really has none."], "caution": "The crystal's structure or ground state is in some doubt; see the notes after the results.", "structure": {"cell": {"a": 7.367, "b": 7.516, "c": 10.51}, "sites": [["Eu", "4a", 0, 0, 0], ["Eu", "4c", 0.25, 0.25, 0.25], ["Bi", "4b", 0, 0, 0.5], ["Fe", "4d", 0.25, 0.25, 0.75], ["O", "4e", 0, 0.25, 0.1237], ["O", "4e", 0, 0.25, 0.4076], ["O", "4e", 0, 0.25, 0.8233], ["O", "16j", 0.2133, 0.0449, 0.6263]], "relaxed_in": "r²SCAN+U (U = 2.5 eV on Fe)", "starting_structure": "a guess, made by putting other elements into another crystal's structure, and relaxing or resizing it with learned potentials"}, "values": {"band_gap_eV": 0.99, "gap_type": "between opposite spins", "valence_top_at": "Γ", "conduction_bottom_at": "Γ", "least_direct_gap_eV": 1.01, "least_direct_gap_at": "Γ", "band_gap_with_spin_orbit_eV": null, "sizes_of_the_largest_moments_within_atomic_spheres_μB": {"Eu": 5.91, "Fe": 4.05, "O": 0.22}}, "ground_state": {"method": "r²SCAN+U", "program": "dft", "energy_above_hull_meV_per_atom": 1, "band_gap_eV": 0.0, "band_gap_with_spin_orbit_eV": 0.0, "magnetic_order": "ferromagnetic", "kind_of_order_is_decided_in_this_method": false}, "notes_on_the_results": {"notes": ["The valence top is in the majority spin, and the conduction bottom in the other.", "The structure was relaxed as a metal's, since r²SCAN+U leaves it no gap.", "The remaining notes are on the crystal's structure and ground state.", "Its Eu has a moment of about 6 μB, which marks it as trivalent, or nearly so. The real trivalent ion has no moment in its ground state, since its orbital moment, which is left out here, cancels its spin. r²SCAN+U also puts its one empty majority-spin 4f level at or just above the Fermi level, which closes any real gap or makes it far too narrow.", "The magnetic order is undecided, since the lowest states are too close to rank with confidence.", "r²SCAN puts europium's filled 4f states too high, which often closes a gap, and then makes its magnetic order unreliable. In that functional the crystal's electrons nearly fill whole bands, so the real one may well be a semiconductor."]}, "run_times": {"this_property": ["HSE06 single point with band energies, 2 runs (22 atoms, 4×4×4 k-mesh, spin-polarised): 72 s (bands at 4 k-points) and 4.7 min (bands at 6 k-points) on 16 vCPUs.", "HSE06 single point with band energies (22 atoms, 4×4×4 k-mesh, bands at 6 k-points, spin-polarised): 2.7 min on 32 vCPUs (Intel Xeon).", "PBEsol+U single point, 2 runs (22 atoms, 2×2×2 k-mesh, spin-polarised): 16 to 19 s each on 4 vCPUs (Intel Xeon).", "PBEsol+U search for the lowest filling of the orbitals (22 atoms, 2×2×2 k-mesh, spin-polarised, light settings): 4.0 min on 4 vCPUs (Intel Xeon).", "Together these used 3.3 vCPU-hours."]}}